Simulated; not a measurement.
{"formula": "AgNbF6", "space_group": "P4_2/mcm", "property": "Bader charges", "method": {"name": "r²SCAN, with Bader's analysis of the density", "program": "our DFT code", "known_error": "In our tests on over 100 crystals, our DFT code's and VASP's mean charges of an element differed by 0.01 e in the median, and by about 0.3 e at most, in perchlorates, where our DFT code's match a calculation with all the electrons."}, "notes": ["A Bader charge is not an oxidation state: in a salt it's usually smaller, and in an alloy it also counts how the atoms share the space.", "Our own script averages the atoms' charges, and gives any maximum of the density on a bond between two like atoms of a non-metal or metalloid to those atoms.", "The remaining notes are on the crystal's structure and ground state.", "r²SCAN puts Cu's and Ag's filled d levels too high, so such a compound's gap is typically 1 to 2 eV too narrow, and can close."], "values": {"mean_charges_e": {"Ag": 0.88, "Nb": 3.16, "F": -0.67}, "mean_basin_volumes_Å3": {"Ag": 20.1, "Nb": 8.5, "F": 14.7}}, "structure": {"cell": {"a": 4.998, "c": 9.356}, "sites": [["Ag", "2b", 0, 0, 0.25], ["Nb", "2c", 0.5, 0.5, 0], ["F", "4i", 0.23, 0.23, 0], ["F", "8o", 0.3076, 0.3076, 0.3573]], "relaxed_in": "r²SCAN", "starting_structure": "a calculated one from the Materials Project"}, "ground_state": {"method": "r²SCAN", "program": "our DFT code", "energy_above_hull_meV_per_atom": 0, "magnetic_order": "none"}, "run_times": {"this_property": ["Our DFT code, r²SCAN single point with Bader charges (16 atoms, 192 k-points): 13 s on 4 vCPUs (AMD EPYC)."]}}